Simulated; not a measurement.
{"formula": "CsRbCo2Cl6", "space_group": "C2/c", "property": "orbital make-up of the electronic states", "method": {"name": "r²SCAN+U+rVV10 (U = 2.3 eV on Co), with Löwdin's projections of the states", "program": "our DFT code", "known_error": "In our tests on eleven compounds of Cr to Ni, VASP's U, which acts on other orbitals than our DFT code's, gave the d states 1 to 9 points more of the valence edge, in one made the lowest empty state another band's, and moved the d states' centre up by up to 0.4 eV and the anion's p down by up to 0.6 in the five where those were compared, while another choice of orbitals often changes a share by 10 to 60% of itself."}, "notes": ["Our DFT code projects the states on free atoms' orbitals, made orthogonal by Löwdin's method, and our own script averages over energy, so counts and shares are approximate.", "A shell's centre is the mean energy of the middle 80% of its filled states, over all its element's atoms, and its marks are the means around their 10% and 90% points. Its count includes its share of the bonds, so a formally empty shell has one too.", "Energies are from the valence-band top, and states are counted down to −12 eV, or −17 for Cs 5p, Rb 4p and Cl 3p. A shell may have gaps between its marks, so its centre is a mean and needn't be a level. Weight in a distant band can pull a mark far out, and the centre too.", "The U lowers the filled states of the shell that it acts on and raises the empty ones, so these figures depend on its size.", "The shares of the highest filled and the lowest empty state are means over any states that are degenerate with them. Those within 0.3 eV can differ, since a flatter band nearby can outweigh that state.", "The rest of the states lies in shells that aren't named, such as most elements' outer s, or in no orbital, as between the atoms. Most metals' empty p shells aren't projected on, so their neighbours' counts and shares take in part of that weight.", "The empty d shell of Cs isn't projected on, so the other atoms' shares take in part of that weight.", "These states are calculated without spin–orbit coupling, which would split Cs 5p and Rb 4p.", "The remaining notes are on the crystal's structure and ground state.", "In our tests on five chlorides and bromides, the gap in r²SCAN with a U was up to 1.5 eV too narrow.", "r²SCAN+U+rVV10 can choose the wrong magnetic order, or give one to a crystal that really has none."], "caution": "The crystal's structure or ground state is in some doubt; see the notes after the results.", "values": {"filled_shells": {"Cs 5p": {"electrons_per_atom": 6.0, "centre_eV": -6.31, "lower_mark_eV": -6.4, "upper_mark_eV": -6.1}, "Rb 4p": {"electrons_per_atom": 6.0, "centre_eV": -8.67, "lower_mark_eV": -8.7, "upper_mark_eV": -8.6}, "Co 3d": {"electrons_per_atom": 7.2, "centre_eV": -2.81, "lower_mark_eV": -4.5, "upper_mark_eV": -0.3}, "Cl 3p": {"electrons_per_atom": 5.7, "centre_eV": -1.66, "lower_mark_eV": -3.6, "upper_mark_eV": -0.5}}, "shares_within_0.3_eV_of_the_valence_band_top_percent": {"Cl 3p": 55, "Co 3d": 44, "the rest": 1}, "shares_within_0.3_eV_of_the_conduction_band_bottom_percent": {"Co 3d": 83, "Cl 3p": 11, "the rest": 6}, "shares_of_the_highest_filled_state_percent": {"Cl 3p": 56, "Co 3d": 43, "the rest": 1}, "shares_of_the_lowest_empty_state_percent": {"Co 3d": 82, "Cl 3p": 12, "the rest": 6}}, "structure": {"cell": {"a": 13.811, "b": 11.367, "c": 9.113, "beta": 111.36}, "sites": [["Cs", "4e", 0, 0.1042, 0.25], ["Rb", "4e", 0, 0.6081, 0.25], ["Co", "8f", 0.248, 0.3164, 0.1477], ["Cl", "8f", 0.094, 0.3726, 0.1491], ["Cl", "8f", 0.1042, 0.1552, 0.6479], ["Cl", "8f", 0.2322, 0.1157, 0.0823]], "relaxed_in": "r²SCAN+U+rVV10 (U = 2.3 eV on Co)", "starting_structure": "a calculated one from the Alexandria database"}, "ground_state": {"method": "r²SCAN+U+rVV10", "program": "our DFT code", "energy_above_hull_meV_per_atom": 75, "magnetic_order": "antiferromagnetic"}, "notes_on_the_results": {"notes": ["The highest energy at which Cs 5p holds most of the states is −6.18 eV, and the next band begins 1.60 eV above that. The highest energy at which Rb 4p holds most of the states is −8.63 eV, and the next band begins 2.25 eV above that.", "The remaining notes are on the crystal's structure and ground state.", "The electrons with a U may settle in several states, and this is the lowest that a search found in this cell."]}, "run_times": {"this_property": ["Our DFT code, r²SCAN+U+rVV10 single point with density of states (20 atoms, 3×3×3 k-mesh, 7×7×7 k-mesh for the density of states, spin-polarised): 3.5 min on 16 vCPUs (AMD EPYC)."]}}